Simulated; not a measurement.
{"formula": "Y2RhAgC", "space_group": "P4/mmm", "property": "Bader charges", "method": {"name": "r²SCAN, with Bader's analysis of the density", "program": "our DFT code", "known_error": "In our tests on over 100 crystals, our DFT code's and VASP's mean charges of an element differed by 0.01 e in the median, and by about 0.3 e at most, in perchlorates, where our DFT code's match a calculation with all the electrons."}, "notes": ["A Bader charge is not an oxidation state: in a salt it's usually smaller, and in an alloy it also counts how the atoms share the space.", "Our own script averages the atoms' charges, and gives any maximum of the density on a bond between two like atoms of a non-metal or metalloid to those atoms.", "Electrons between the atoms, as in an electride, count as an atom's unless the density has a maximum there."], "structure": {"cell": {"a": 5.003, "c": 3.86}, "sites": [["Y", "2e", 0, 0.5, 0.5], ["Rh", "1a", 0, 0, 0], ["Ag", "1c", 0.5, 0.5, 0], ["C", "1b", 0, 0, 0.5]], "relaxed_in": "r²SCAN", "starting_structure": "a calculated one from the Alexandria database"}, "values": {"mean_charges_e": {"Y": 1.74, "Rh": -0.69, "Ag": -1.29, "C": -1.49}, "mean_basin_volumes_Å3": {"Y": 15.6, "Rh": 23.4, "Ag": 29.2, "C": 12.7}}, "ground_state": {"method": "r²SCAN", "program": "our DFT code", "energy_above_hull_meV_per_atom": 45, "magnetic_order": "none"}, "run_times": {"this_property": ["Our DFT code, r²SCAN single point with Bader charges (5 atoms, 882 k-points): 13 s on 4 vCPUs (AMD EPYC)."]}}